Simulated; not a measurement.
{"material": "amorphous GeO₂", "defect": "holes trapped by the film itself, singly and as a closed-shell pair", "method": "These results are calculated by density functional theory, in the hybrid HSE06 unless a key names another functional. The film is modelled by 6 periodic cells, with no surface, which were chosen from 11 for a low energy and a wide gap. First the learned potential PET-MAD-S 1.6 quenched them from the melt at about 60 K/ps, with springs to keep hot anions from pairing. r²SCAN then aged each by keeping whichever of over 100 local disturbances lowered it, and r²SCAN+rVV10 relaxed it to zero stress. Plain r²SCAN then relaxed its atoms once more. Each site is one cell, with the deepest trap that was found in it at each charge. A pair can lie elsewhere than a single carrier, or switch several bonds, so U needn't be one trap's. Our plane-wave PAW DFT code relaxed each charge at fixed volume and spin, first in r²SCAN (500 eV) from distorted starts and from the neighbouring charges' structures, and then in HSE06 (450 eV) from the best of those, at the k-point (¼, ¼, ¼), with Γ too for the band edges. Spin–orbit coupling and zero-point motion are left out. Charged cells have Kumagai and Oba's correction, and vertical levels that of Gake et al., both in our own code, with the film's dielectric constants from perturbation theory in r²SCAN, at Γ in one to three of its cells.", "known_error": "In our tests, mostly on vacancies, H and main-group guests in oxides and nitrides, a site's thermodynamic level in HSE06 moved by 0.05 eV in VASP at the same structures (root mean square), by 0.2 in a cell four times as large, and by 0.2 with 60% more starts, which moved a mean of six sites by 0.1. Most hardly moved, and a few by 1 eV or more. Those starts moved HSE06's vertical levels by 0.4 eV, and formation energies in both HSE06 and r²SCAN by 0.2, apart from two sites in Si₃N₄. Where we compared them, HSE06's gaps of such cells lay from about 1.5 eV under measured ones (SiO₂ and AlN) to about 1 over (Nb₂O₅), so whether a level near an edge is in a real film's gap isn't settled.", "check_against_measurements": "In HSE06, eleven vertical levels in amorphous oxides were 0.9 eV from measured absorption, photoemission and detrapping energies (root mean square), which misses our bar of 0.6, though an absorption also has the attraction that these leave out. The error in a change was 1.2 eV, against 2.1 for predicting none. HSE06's thermodynamic levels in two silicate glasses failed against redox potentials in melts: under 80% of pairs were in order, and changes were worse than predicting none. A melt compensates each charge and these cells don't, and the errors follow the defect's charge, by about 1 eV for each unit.", "definitions": "A level is the Fermi level at which two relaxed charges are equal in energy, whatever barrier lies between them. A vertical level keeps the atoms of its first charge, and has no attraction between electron and hole. Each method's edges are its own highest filled and lowest empty levels of the same cell with nothing added. They can be tail states, and they and the film's own traps can lie on the miscoordinated atoms that a fast quench leaves. U is the level at which a charge gains an electron less that at which it loses one. A carrier counts as spread if under about half of it lies in a sphere of 15 atoms' volume. So small a cell can't hold a shallow, hydrogen-like state. A state with no unpaired electron is spin-restricted. Each method has its own state of each charge, which is the lowest that it found, except that one with a spread carrier has to be 0.7 eV lower to count. Charges that weren't tried can be lower, as the film itself can trap further carriers. A bond is any contact within 0.45 Å of the covalent radii's sum that no third atom bridges at over 80°. An atom's spin or share is that in its Voronoi cell.", "charges_tried": ["+2", "+1", "0"], "site": "5 of 6", "the_host_cells_atoms_by_number_of_bonds_in_r2scan": {"Ge": {"4": 36}, "O": {"2": 72}}, "structure_before_relaxing_made_from_the_r2scan_host": {"lattice_angstrom": [[12.326, -0.205, -0.277], [-0.206, 11.805, -0.128], [-0.279, -0.127, 11.4]], "positions_angstrom": {"Ge1": [4.34, 6.1, 3.84], "Ge2": [3.3, 0.14, 9.24], "Ge3": [2.19, 4.35, 8.9], "Ge4": [5.08, 2.06, 2.57], "Ge5": [4.16, 5.97, 7.0], "Ge6": [8.89, 7.92, 3.61], "Ge7": [11.45, 9.47, 8.55], "Ge8": [5.05, 1.23, 6.77], "Ge9": [4.36, 2.43, 10.8], "Ge10": [7.1, 5.72, 4.65], "Ge11": [1.97, 9.57, 7.82], "Ge12": [6.59, 3.94, 7.17], "Ge13": [1.63, 4.59, 3.51], "Ge14": [11.07, 9.94, 3.8], "Ge15": [8.91, 7.89, 9.43], "Ge16": [0.25, 2.47, 1.56], "Ge17": [8.96, 4.91, 8.85], "Ge18": [4.72, 11.15, 3.91], "Ge19": [4.97, 8.71, 7.75], "Ge20": [1.49, 6.27, 11.2], "Ge21": [6.52, 8.93, 5.05], "Ge22": [4.21, 7.78, 1.2], "Ge23": [-0.07, 11.8, -0.16], "Ge24": [9.91, 2.14, 8.42], "Ge25": [1.78, 11.07, 4.94], "Ge26": [0.57, 1.84, 8.25], "Ge27": [-0.16, 6.57, 2.27], "Ge28": [1.33, 9.04, 0.97], "Ge29": [6.85, 10.15, 9.62], "Ge30": [10.08, 4.5, 0.68], "Ge31": [7.22, 1.48, 10.13], "Ge32": [10.77, -0.15, 6.56], "Ge33": [2.85, 2.35, 4.96], "Ge34": [10.52, 0.23, 1.87], "Ge35": [8.05, 2.21, 1.78], "Ge36": [7.4, 8.48, 0.58], "O37": [3.23, 10.33, 4.32], "O38": [3.37, 3.57, 9.93], "O39": [3.03, 5.42, 2.92], "O40": [0.95, 1.52, 0.26], "O41": [9.11, 6.57, 8.31], "O42": [0.83, 5.72, 1.1], "O43": [0.9, 7.92, 10.92], "O44": [11.26, 3.22, 0.68], "O45": [4.82, 0.31, 2.57], "O46": [10.51, 10.1, 7.22], "O47": [8.13, 7.38, 10.91], "O48": [8.25, 8.95, 4.89], "O49": [11.92, 1.11, 2.44], "O50": [7.26, 4.5, 8.68], "O51": [7.61, 4.64, 5.91], "O52": [4.96, 4.43, 6.87], "O53": [0.27, 5.69, 3.72], "O54": [1.84, 3.76, 5.03], "O55": [7.19, -0.01, 9.24], "O56": [3.48, 6.52, 0.2], "O57": [4.59, 0.12, 8.04], "O58": [5.86, 2.55, 9.88], "O59": [3.05, 9.11, 1.33], "O60": [0.45, 8.76, 8.11], "O61": [2.81, 5.73, 8.04], "O62": [5.49, 0.42, 5.3], "O63": [8.57, 6.21, 3.86], "O64": [5.26, 9.51, 9.26], "O65": [1.95, 0.91, 4.52], "O66": [11.51, 1.82, 9.05], "O67": [6.77, 2.4, 2.94], "O68": [8.04, 8.41, 2.18], "O69": [6.19, 7.2, 5.11], "O70": [1.93, 1.17, 9.05], "O71": [0.47, 10.14, 4.3], "O72": [5.85, 9.59, 6.51], "O73": [3.6, 6.4, 5.4], "O74": [4.69, 7.49, 2.85], "O75": [10.52, 8.55, 9.69], "O76": [5.76, 5.04, 3.75], "O77": [10.76, 0.04, 0.12], "O78": [9.85, 3.79, 7.83], "O79": [0.74, 10.65, 0.89], "O80": [4.7, 2.92, 1.1], "O81": [6.48, 2.19, 7.13], "O82": [3.96, 0.72, 10.73], "O83": [5.35, 7.01, 7.78], "O84": [0.32, 8.25, 2.21], "O85": [8.77, 2.19, 9.74], "O86": [7.5, 10.12, -0.07], "O87": [5.73, 8.04, 0.39], "O88": [-0.04, 0.96, 6.87], "O89": [5.91, 9.89, 3.72], "O90": [9.18, 1.11, 2.51], "O91": [10.6, 8.24, 3.83], "O92": [9.54, 0.94, 7.18], "O93": [7.43, 1.29, 0.43], "O94": [7.95, 9.15, 8.67], "O95": [2.52, 10.31, 9.31], "O96": [3.27, 8.54, 7.31], "O97": [9.59, 4.95, 10.46], "O98": [1.19, 3.42, 7.83], "O99": [1.78, 10.89, 6.68], "O100": [1.07, 5.17, 9.96], "O101": [1.54, 3.29, 2.34], "O102": [10.51, 5.95, 1.6], "O103": [3.54, 2.09, 6.54], "O104": [10.4, 10.38, 2.26], "O105": [-0.26, 11.12, 9.6], "O106": [10.32, 11.2, 4.77], "O107": [8.61, 3.82, 1.36], "O108": [4.12, 2.75, 3.84]}}, "gap_in_hse06_ev": 5.19, "gap_in_r2scan_ev": 3.9, "levels": [{"charges": "+2/+1", "above_valence_edge_in_hse06_ev": 0.54, "below_conduction_edge_in_hse06_ev": 4.65, "above_valence_edge_in_r2scan_ev": -0.54}, {"charges": "+1/0", "above_valence_edge_in_hse06_ev": 0.61, "below_conduction_edge_in_hse06_ev": 4.58, "above_valence_edge_in_r2scan_ev": -0.1}, {"charges": "+2/0", "above_valence_edge_in_hse06_ev": 0.58, "below_conduction_edge_in_hse06_ev": 4.62, "above_valence_edge_in_r2scan_ev": -0.32}], "vertical_levels": [{"from_charge": "+2", "to_charge": "+1", "above_valence_edge_in_hse06_ev": 4.73, "below_conduction_edge_in_hse06_ev": 0.47}, {"from_charge": "+1", "to_charge": "0", "above_valence_edge_in_hse06_ev": 2.55, "below_conduction_edge_in_hse06_ev": 2.64}], "u_by_charge_in_hse06_ev": {"+1": 0.07}, "states_in_hse06": [{"charge": "+2", "unpaired_electrons": 0, "carriers": "bound", "lowest_of_the_charges_tried_at_fermi_levels": "below 0.54 eV", "correction_included_in_hse06_ev": 1.09, "new_bonds_between_anions": ["O39–O108 at 1.44 Å"], "trapped_pairs": [{"what": "two holes, in a new bond", "mainly_on": [{"atom": "O39", "bonds": "O at 1.44, Ge at 1.90, Ge at 2.11 Å"}, {"atom": "O108", "bonds": "O at 1.44, Ge at 1.98, Ge at 1.99 Å"}]}], "unpaired_electrons_tried_in_either_method": [0], "starts": {"HSE06": 2, "r²SCAN": 24}, "largest_force_ev_per_angstrom": 0.009, "relaxed_positions_of_atoms_that_moved_over_0.15_angstrom": {"Ge1": [4.62, 6.03, 3.9], "Ge4": [5.13, 2.13, 2.44], "Ge5": [4.2, 5.84, 6.89], "Ge10": [7.28, 5.66, 4.49], "Ge12": [6.71, 3.93, 7.02], "Ge13": [1.63, 4.39, 3.5], "Ge15": [8.91, 7.96, 9.56], "Ge16": [0.17, 2.53, 1.37], "Ge17": [8.86, 4.92, 9.01], "Ge20": [1.59, 6.39, 10.98], "Ge21": [6.4, 8.91, 4.96], "Ge22": [4.19, 7.64, 1.11], "Ge27": [0.12, 6.58, 2.16], "Ge33": [2.72, 2.3, 5.15], "Ge36": [7.43, 8.56, 0.76], "O38": [3.17, 3.58, 10.03], "O39": [3.52, 4.33, 3.34], "O41": [9.09, 6.58, 8.53], "O42": [1.25, 5.83, 1.07], "O44": [11.44, 3.43, 0.27], "O45": [4.65, 0.47, 2.61], "O46": [10.37, 10.19, 7.31], "O47": [8.18, 7.52, 11.08], "O48": [8.11, 8.8, 5.04], "O49": [11.64, 1.45, 2.34], "O51": [7.78, 4.67, 5.81], "O52": [5.14, 4.44, 6.5], "O53": [0.69, 5.81, 3.65], "O54": [1.59, 3.59, 5.05], "O55": [7.04, -0.03, 9.36], "O56": [3.61, 6.68, -0.23], "O58": [5.74, 2.56, 9.77], "O59": [3.18, 9.07, 1.26], "O61": [2.89, 5.51, 7.92], "O62": [5.31, 0.52, 5.24], "O63": [8.66, 6.3, 3.7], "O65": [2.08, 0.83, 4.56], "O68": [8.26, 8.76, 2.26], "O69": [6.08, 7.14, 4.64], "O71": [0.49, 10.09, 4.53], "O72": [5.64, 9.49, 6.4], "O73": [3.6, 6.24, 5.29], "O74": [3.82, 6.82, 2.62], "O76": [5.98, 4.95, 3.57], "O78": [9.89, 3.86, 8.08], "O79": [0.9, 10.7, 0.89], "O83": [5.37, 6.94, 7.58], "O86": [7.16, 10.12, 0.03], "O87": [5.91, 7.75, 1.05], "O90": [8.97, 0.73, 2.38], "O91": [10.6, 8.34, 4.01], "O92": [9.53, 1.08, 7.14], "O93": [7.24, 1.59, 0.46], "O96": [3.17, 8.39, 7.4], "O97": [9.01, 4.87, 10.74], "O99": [2.01, 10.87, 6.73], "O100": [1.01, 5.34, 9.77], "O102": [10.79, 5.89, 1.58], "O103": [3.63, 2.24, 6.59], "O104": [10.74, 10.43, 2.29], "O107": [9.0, 3.63, 1.79], "O108": [3.93, 3.01, 3.74]}}, {"charge": "+1", "unpaired_electrons": 1, "carriers": "bound", "lowest_of_the_charges_tried_at_fermi_levels": "above 0.54 eV and below 0.61 eV", "correction_included_in_hse06_ev": 0.28, "atoms_with_most_spin": [{"atom": "O39", "spin": 0.79, "bonds": "Ge at 1.84, Ge at 1.90 Å"}, {"atom": "O74", "spin": 0.1, "bonds": "Ge at 1.72, Ge at 1.75 Å"}], "other_minima": [{"uncorrected_energy_over_this_in_hse06_ev": 0.44, "unpaired_electrons": 1}, {"uncorrected_energy_over_this_in_hse06_ev": 0.52, "unpaired_electrons": 1}], "unpaired_electrons_tried_in_either_method": [1], "starts": {"HSE06": 6, "r²SCAN": 9}, "largest_force_ev_per_angstrom": 0.022, "relaxed_positions_of_atoms_that_moved_over_0.15_angstrom": {"Ge1": [4.5, 6.15, 3.95], "Ge10": [7.17, 5.66, 4.52], "Ge16": [0.18, 2.56, 1.44], "Ge17": [8.86, 4.91, 8.98], "Ge27": [0.0, 6.64, 2.25], "Ge36": [7.46, 8.57, 0.74], "O39": [3.28, 5.03, 3.01], "O41": [9.1, 6.57, 8.51], "O42": [1.2, 5.85, 1.25], "O44": [11.47, 3.48, 0.35], "O46": [10.37, 10.22, 7.3], "O47": [8.23, 7.52, 11.09], "O48": [8.15, 8.8, 5.06], "O49": [11.66, 1.43, 2.37], "O52": [5.0, 4.4, 6.7], "O53": [0.44, 5.8, 3.74], "O56": [3.58, 6.61, 0.01], "O59": [3.14, 9.19, 1.15], "O60": [0.37, 8.87, 8.01], "O68": [8.21, 8.7, 2.28], "O69": [6.07, 7.13, 4.82], "O71": [0.48, 10.08, 4.54], "O72": [5.72, 9.49, 6.51], "O74": [4.01, 7.37, 2.85], "O76": [5.84, 5.04, 3.58], "O78": [9.91, 3.88, 8.03], "O86": [7.29, 10.16, 0.02], "O87": [5.89, 7.84, 0.84], "O90": [8.99, 0.77, 2.46], "O92": [9.55, 1.11, 7.08], "O93": [7.37, 1.5, 0.45], "O96": [3.19, 8.43, 7.4], "O97": [9.03, 4.85, 10.7], "O99": [2.0, 10.9, 6.7], "O102": [10.7, 5.97, 1.54], "O104": [10.71, 10.42, 2.27], "O107": [8.99, 3.64, 1.78]}}, {"charge": "0", "unpaired_electrons": 0, "lowest_of_the_charges_tried_at_fermi_levels": "above 0.61 eV", "unpaired_electrons_tried_in_either_method": [0], "starts": {"HSE06": 2, "r²SCAN": 4}, "largest_force_ev_per_angstrom": 0.012}]}